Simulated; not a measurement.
{"formula": "Li2CaRhF8", "space_group": "Cmmm", "property": "magnetic ground state among collinear orders", "method": {"name": "r²SCAN", "program": "dft", "known_error": "On insulators without a U in our tests, it told rightly whether a magnet has a net moment or is an antiferromagnet in 124 of 135, missed measured ordered moments by 0.4 μB on average, and gave an order to 9 of 22 that really have none. Its competing phases and elements may have used any of our builds. Put on one zero, their energies agreed within 0.13 meV per atom in nine of ten, but about one magnetic run in fifty ended in another state."}, "notes": ["The moments are spins alone, and a site's is that within a sphere whose radius is about 0.4 of its atom's shortest bond. That holds only a third to three quarters of a 4d or 5d ion's spin.", "A label such as F2 counts that element's sites, in the structure's order."], "caution": "Some of these results are doubtful; see the notes after them.", "structure": {"cell": {"a": 6.438, "b": 6.843, "c": 6.671}, "sites": [["Li", "4k", 0, 0, 0.2142], ["Ca", "2b", 0.5, 0, 0], ["Rh", "2c", 0.5, 0, 0.5], ["F", "4i", 0, 0.1837, 0], ["F", "4j", 0, 0.2246, 0.5], ["F", "8o", 0.2966, 0, 0.2854]], "relaxed_in": "r²SCAN", "starting_structure": "a calculated one from the Alexandria database"}, "values": {"magnetic_order": "antiferromagnetic", "kind_of_order_is_decided_in_this_method": false, "net_moment_μB_per_formula_unit": 0.0, "site_moments_μB": {"Rh": [0.55, -0.55], "F2": [0.1, -0.1]}, "list_of_orders": [{"order": "the ground state's order (spins opposed in all of the Rh–Rh pairs at 4.70 Å and all at 6.67 Å)", "energy_meV_per_magnetic_atom": -0.4}, {"order": "spins opposed in all of the Rh–Rh pairs at 4.70 Å and none at 6.67 Å", "energy_meV_per_magnetic_atom": -0.4}, {"order": "spins opposed in half of the Rh–Rh pairs at 4.70 Å and all at 6.67 Å", "energy_meV_per_magnetic_atom": -0.2}, {"order": "spins opposed in half of the Rh–Rh pairs at 4.70 Å and none at 6.67 Å", "energy_meV_per_magnetic_atom": -0.2}, {"order": "parallel spins", "energy_meV_per_magnetic_atom": 0}]}, "ground_state": {"method": "r²SCAN", "program": "dft", "energy_above_hull_meV_per_atom": 76}, "notes_on_the_results": {"notes": ["By their coarse meshes of k-points, the list's energies can be several meV off.", "The lowest orders that were compared lie within 1 meV per magnetic atom of each other, so in this method the crystal would order only below about 10 K, if at all, unless other pairs of spins couple more strongly.", "The magnetic order is undecided, since the lowest states are too close to rank with confidence. One of them has a net moment of 1.0 μB per formula unit, and the values are for another. Spins are opposed in all of the Rh–Rh pairs at 4.70 Å and in none at 6.44 Å.", "This is the lowest state found from seven collinear starts. The list's distances and energies, per Rh, are from rougher runs with fewer k-points, on the structure relaxed from parallel spins. With the full k-points, and relaxed only where that promised a gain, this state lies 0.4 meV per Rh below parallel spins. Relaxing this order promised next to no gain, so its structure is the one to which the parallel start relaxed. The gap depends on the order: in r²SCAN and on the same k-points, another state, with a net moment of 1.0 μB per formula unit, has a gap that is 0.12 eV narrower. The list leaves out further states, from 0.0 up.", "Without a U, the gap in r²SCAN of a compound with moments on an open d shell can be several times too narrow.", "The ground state leaves out spin–orbit coupling, which is strong on Rh, and can change or remove the moments, and with them the order and any gap."]}}